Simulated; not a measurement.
{"formula": "C16H14O2S", "space_group": "P-1", "property": "effective masses", "method": {"name": "r²SCAN+rVV10 without spin–orbit coupling or phonons, as the bare bands' conductivity masses, averaged over each edge's carriers at 300 K", "program": "The DFT code and BoltzTraP2 26.3.1"}, "notes": ["A carrier's mass is the harmonic mean over directions.", "The distance to the next band is the least at one k-point, among the states within 0.1 eV of the edge.", "A density-of-states mass gives the effective density of states at 300 K, and can lie under the conductivity mass where a band isn't parabolic.", "Values are capped at 50 mₑ. A heavier mass is only rough, and the interpolation's noise can make it far too light.", "Coordinates of k are in the reciprocal axes of the conventional cell."], "caution": "The crystal's structure or ground state is in some doubt; see the notes after the results.", "structure": {"cell": {"a": 6.49, "b": 6.813, "c": 14.861, "alpha": 91.34, "beta": 93.26, "gamma": 105.57}, "sites": [["C", "2i", 0.0009, 0.2613, 0.0376], ["C", "2i", 0.0091, 0.2247, 0.5843], ["C", "2i", 0.0401, 0.2361, 0.6774], ["C", "2i", 0.056, 0.7514, 0.8017], ["C", "2i", 0.0794, 0.2808, 0.1281], ["C", "2i", 0.1098, 0.2679, 0.8783], ["C", "2i", 0.1519, 0.2947, 0.9687], ["C", "2i", 0.1866, 0.2665, 0.5317], ["C", "2i", 0.2228, 0.7891, 0.9807], ["C", "2i", 0.2463, 0.2908, 0.7209], ["C", "2i", 0.2779, 0.8057, 0.8211], ["C", "2i", 0.286, 0.3077, 0.8195], ["C", "2i", 0.3075, 0.8106, 0.6351], ["C", "2i", 0.3588, 0.823, 0.9115], ["C", "2i", 0.3921, 0.3194, 0.5724], ["C", "2i", 0.4249, 0.3342, 0.6664], ["H", "2i", -0.0129, 0.7326, 0.7329], ["H", "2i", 0.0531, 0.7833, 0.1509], ["H", "2i", 0.0995, 0.7957, 0.2834], ["H", "2i", 0.1521, 0.816, 0.4472], ["H", "2i", 0.1641, 0.2587, 0.4586], ["H", "2i", 0.2044, 0.9132, 0.6306], ["H", "2i", 0.2512, 0.3236, 0.1436], ["H", "2i", 0.2136, 0.6518, 0.6258], ["H", "2i", 0.2909, 0.7963, 0.0494], ["H", "2i", 0.3199, 0.3476, 0.9924], ["H", "2i", 0.3915, 0.611, 0.2303], ["H", "2i", 0.4223, 0.8469, 0.5832], ["H", "2i", 0.5323, 0.3546, 0.5333], ["H", "2i", 0.5305, 0.8622, 0.9268], ["O", "2i", 0.3743, 0.6093, 0.2978], ["O", "2i", 0.4767, 0.3583, 0.8524], ["S", "2i", 0.4676, 0.853, 0.7401]], "relaxed_in": "r²SCAN+rVV10", "starting_structure": "a measured one from the Crystallography Open Database"}, "values": {"electron_mass_mₑ": 9.9, "electron_masses_by_direction_mₑ": {"at 4° from [011]": 6.8, "at 26° from b": 7.8, "at 8° from the normal to the bc plane": 35}, "electron_density_of_states_mass_mₑ": 8.0, "effective_density_of_conduction_states_at_300_K_per_cm3": 5.7e+20, "conduction_bottom_at": "zone-boundary point k = (0, 0, 0.5)", "distance_to_the_next_conduction_band_eV": 0.08, "hole_mass_mₑ": 7.0, "hole_masses_by_direction_mₑ": {"along b": 2.4, "at 2° from c": "over 50", "at 2° from the normal to the bc plane": "over 50"}, "hole_density_of_states_mass_mₑ": 8.7, "effective_density_of_valence_states_at_300_K_per_cm3": 6.4e+20, "valence_top_at": "zone-boundary point k = (0.5, 0, 0)", "distance_to_the_next_valence_band_eV": 0.22}, "ground_state": {"method": "r²SCAN+rVV10", "program": "dft", "energy_above_hull_meV_per_atom": 176, "magnetic_order": "none"}, "notes_on_the_results": {"notes": ["The valence band comes within 0.02 eV of its top at the zone-boundary point k = (0, 0, 0.5) too.", "Holes, whose edge lies at the zone-boundary point k = (0.5, 0, 0): 2.35 mₑ along b, 270 at 2° from c and 2200 at 2° from the normal to the bc plane, with a harmonic mean of 6.98. Their band comes within 0.02 eV of that edge at the zone-boundary point k = (0, 0, 0.5), where the gap counts as direct. Their density-of-states mass, with all bands and valleys, is 8.66 mₑ. At the edge's own wavevector, the next band lies 0.35 eV lower. Among the states within 0.1 eV of the edge, that vertical distance falls to about 0.22 eV.", "The remaining notes are on the crystal's structure and ground state.", "Its volume ends 6% smaller than in the measured structure from which it began. The calculation leaves out thermal and zero-point expansion.", "In our tests on crystals of molecules, so narrow a gap in r²SCAN+rVV10 was typically 25 to 40% narrower than HSE06's, which may itself be too narrow."], "on_the_method": {"known_error": "We have no test on crystals of molecules or on bands as narrow as its electrons' and holes', whose masses depend strongly on the functional, and whose real carriers often hop as small polarons."}}, "run_times": {"this_property": ["r²SCAN+rVV10 single point with band energies, 5 runs (66 atoms, 18 k-points): from 16 s (bands at 50 k-points) to 2.0 min (bands at 302 k-points) on 16 vCPUs, summing to 6.3 min.", "BoltzTraP2, band interpolation and Boltzmann transport (66 atoms, 4 bands, 518 irreducible k-points): 4 s on 4 vCPUs (Intel Xeon).", "Together these used 1.7 vCPU-hours."]}}